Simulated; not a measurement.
{"formula": "La3Cr2N6", "space_group": "I4/mmm", "property": "shifts of the vibrations at Γ with pressure", "method": {"name": "harmonic modes at Γ, from force constants by displacements in r²SCAN, in cells with 2% less and more volume, with the shape and atoms relaxed, in the same magnetic order", "program": "The DFT code, with our own scripts for the modes and their slopes", "known_error": "In our only test on a metal, Sb, the slope was nearly twice the measured one, while in 14 insulators without moments, half of 62 measured slopes, all under 10 cm⁻¹ per GPa, were met within 0.4."}, "notes": ["A Grüneisen parameter is −d ln ν/d ln V, and a slope is that times the frequency over the bulk modulus, both at zero pressure and 0 K.", "A line whose frequency is imaginary or zero is given no shift.", "In our tests, two codes' Grüneisen parameters differed by up to 0.15 for lines above 170 cm⁻¹, and mostly by up to 0.4 for those from 90 to 150, and none under 90 was compared. For a line near 90 cm⁻¹ that pressure softens fast, they were −5.9 and −4.4.", "A negative frequency is an imaginary one.", "The k-points can move a metal's low modes far: in our tests a denser mesh raised one by half in one metal, and made a large imaginary one real in another.", "Wavevectors q are in the reciprocal axes of the conventional cell.", "The remaining notes are on the crystal's structure and ground state.", "r²SCAN can give a metal moments that are too large, or that the real one lacks, and can choose the wrong order."], "caution": "Some of these results are doubtful; see the notes after them.", "values": {"highest_mode_slope_cm-1_per_GPa": null, "highest_mode_gruneisen_parameter": null, "least_gruneisen_parameter_of_modes_from_50_cm-1": null, "modes": [{"frequency_cm-1": -117, "symmetry": "Eu", "allowed_in": "infrared", "gruneisen_parameter": null, "slope_cm-1_per_GPa": null, "kinetic_energy_and_motion": "N 58%, Cr 40%; stretches Cr–N"}, {"frequency_cm-1": -66, "symmetry": "Eg", "allowed_in": "Raman", "gruneisen_parameter": null, "slope_cm-1_per_GPa": null, "kinetic_energy_and_motion": "Cr 55%, N 37%; stretches Cr–N"}, {"frequency_cm-1": 105, "symmetry": "Eg", "allowed_in": "Raman", "gruneisen_parameter": null, "slope_cm-1_per_GPa": null, "kinetic_energy_and_motion": "La 71%, N 27%"}, {"frequency_cm-1": 114, "symmetry": "Eu", "allowed_in": "infrared", "gruneisen_parameter": null, "slope_cm-1_per_GPa": null, "kinetic_energy_and_motion": "La 97%"}, {"frequency_cm-1": 149, "symmetry": "A1g", "allowed_in": "Raman", "gruneisen_parameter": null, "slope_cm-1_per_GPa": null, "kinetic_energy_and_motion": "La 98%"}, {"frequency_cm-1": 164, "symmetry": "A2u", "allowed_in": "infrared", "gruneisen_parameter": null, "slope_cm-1_per_GPa": null, "kinetic_energy_and_motion": "La 98%"}, {"frequency_cm-1": 188, "symmetry": "Eg", "allowed_in": "Raman", "gruneisen_parameter": null, "slope_cm-1_per_GPa": null, "kinetic_energy_and_motion": "N 43%, Cr 38%, La 20%"}, {"frequency_cm-1": 195, "symmetry": "A2u", "allowed_in": "infrared", "gruneisen_parameter": null, "slope_cm-1_per_GPa": null, "kinetic_energy_and_motion": "Cr 34%, N 33%, La 32%"}, {"frequency_cm-1": 200, "symmetry": "Eu", "allowed_in": "infrared", "gruneisen_parameter": null, "slope_cm-1_per_GPa": null, "kinetic_energy_and_motion": "N 38%, Cr 32%, La 30%"}, {"frequency_cm-1": 218, "symmetry": "A1g", "allowed_in": "Raman", "gruneisen_parameter": null, "slope_cm-1_per_GPa": null, "kinetic_energy_and_motion": "Cr 83%, N 17%"}, {"frequency_cm-1": 264, "symmetry": "B2u", "allowed_in": "neither Raman nor infrared", "gruneisen_parameter": null, "slope_cm-1_per_GPa": null, "kinetic_energy_and_motion": "N 100%"}, {"frequency_cm-1": 307, "symmetry": "B1g", "allowed_in": "Raman", "gruneisen_parameter": null, "slope_cm-1_per_GPa": null, "kinetic_energy_and_motion": "N 100%"}, {"frequency_cm-1": 310, "symmetry": "Eu", "allowed_in": "infrared", "gruneisen_parameter": null, "slope_cm-1_per_GPa": null, "kinetic_energy_and_motion": "N 89%"}, {"frequency_cm-1": 329, "symmetry": "Eg", "allowed_in": "Raman", "gruneisen_parameter": null, "slope_cm-1_per_GPa": null, "kinetic_energy_and_motion": "N 93%"}, {"frequency_cm-1": 369, "symmetry": "A2u", "allowed_in": "infrared", "gruneisen_parameter": null, "slope_cm-1_per_GPa": null, "kinetic_energy_and_motion": "N 53%, Cr 47%; stretches Cr–N"}, {"frequency_cm-1": 464, "symmetry": "A1g", "allowed_in": "Raman", "gruneisen_parameter": null, "slope_cm-1_per_GPa": null, "kinetic_energy_and_motion": "N 89%"}, {"frequency_cm-1": 493, "symmetry": "A2u", "allowed_in": "infrared", "gruneisen_parameter": null, "slope_cm-1_per_GPa": null, "kinetic_energy_and_motion": "N 99%; stretches Cr–N"}, {"frequency_cm-1": 541, "symmetry": "Eu", "allowed_in": "infrared", "gruneisen_parameter": null, "slope_cm-1_per_GPa": null, "kinetic_energy_and_motion": "N 100%; stretches Cr–N"}, {"frequency_cm-1": 547, "symmetry": "Eg", "allowed_in": "Raman", "gruneisen_parameter": null, "slope_cm-1_per_GPa": null, "kinetic_energy_and_motion": "N 100%; stretches Cr–N"}, {"frequency_cm-1": 643, "symmetry": "A1g", "allowed_in": "Raman", "gruneisen_parameter": null, "slope_cm-1_per_GPa": null, "kinetic_energy_and_motion": "N 92%; stretches Cr–N"}], "bulk_modulus_GPa": 165, "percent_change_of_axes_for_1_percent_of_volume": {"a": 0.32, "c": 0.37}}, "structure": {"cell": {"a": 3.846, "c": 20.055}, "sites": [["La", "2a", 0, 0, 0], ["La", "4e", 0, 0, 0.1802], ["Cr", "4e", 0, 0, 0.3982], ["N", "4e", 0, 0, 0.3066], ["N", "8g", 0, 0.5, 0.0866]], "relaxed_in": "r²SCAN", "starting_structure": "a calculated one from the Materials Project"}, "ground_state": {"method": "r²SCAN", "program": "dft", "energy_above_hull_meV_per_atom": 111, "magnetic_order": "antiferromagnetic"}, "notes_on_the_results": {"notes": ["The line at 369 cm⁻¹ moves too unevenly on the two sides to have a single slope. Squeezing and stretching give Grüneisen parameters of −2.03 and −1.06. Any other figure for such a line is the mean of the two sides', and counts as no value.", "If it's really a metal, free electrons largely hide the infrared lines.", "An imaginary frequency means that in r²SCAN the crystal would distort along that vibration. Moving the atoms along the vibration at 117i cm⁻¹ would lower the space group to Imm2 or Fmm2, or further, depending on how its components are combined.", "No shift counts as a value, since the structure is unstable as calculated.", "Its harmonic spectrum, by frozen waves, has a mode of 370i cm⁻¹ at q = (1/4, 1/4, 0), so the crystal may distort at 0 K, and all of this is for the undistorted structure. r²SCAN can invent an imaginary mode in a magnetic metal: in our test it gave a stable ferromagnet (hcp Co) a large one, in two programs."]}, "run_times": {"this_property": ["r²SCAN relaxation in a fixed cell, 5 runs (11 atoms, 675 k-points, spin-polarised): from 29 s (3 steps) to 51 s (5 steps) on 16 vCPUs (AMD EPYC), summing to 3.4 min.", "r²SCAN finite-difference Γ-point phonons with their ground state, 3 runs (11 atoms, 675 k-points, spin-polarised): 13 to 15 min each on 16 vCPUs (AMD EPYC), summing to 43 min.", "Together these used 12 vCPU-hours."]}}